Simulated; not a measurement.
{"formula": "BaRh2Ga2", "space_group": "I4/mmm", "property": "optical response and colour of a metal", "method": {"name": "r²SCAN", "program": "dft", "known_error": "In our tests on 21 metals, its reflectance near 633 nm missed the measured one by 4 percentage points in the median, but by 19 to 28 in copper, TiN and AuAl₂, and in an earlier test by 38 in VN."}, "notes": ["The spectrum is that of independent particles, without local fields or spin–orbit coupling. The free electrons' damping isn't calculated, but taken as 0.1 eV. The transitions between bands are smeared by 0.1 eV, and their lifetimes, which would smooth peaks and dips, are left out.", "A reflectance is a flat surface's at normal incidence, and the colour is that of its mirror reflection in daylight. They and ε are means over polarisations. The film is free-standing and has that mean ε, and the sunlight is AM1.5G. The sphere is far smaller than the wavelength, and a value for a range is a mean over photon energy. The dip is the lowest clear local minimum from 390 to 750 nm, and its place is only rough.", "The lowest plasmon is taken as the first energy at which ε₁ rises through zero with an ε₂ under 2, or under 5 if that zero is sharp. The strongest peak of energy loss can lie far higher. Over 8 eV ε₁ often grazes zero, so the plasmon can be many eV wide, and another zero could have counted. Its energy hasn't been tested against measurement."], "values": {"unscreened_plasma_energy_of_free_electrons_eV": 2.76, "polarisation_of_plasmon_and_onset": "none, as they are those of the mean ε", "lowest_plasmon_eV": 11.76, "interband_onset_eV": null, "reflectance_percent": {"450 nm": 51, "550 nm": 47, "633 nm": 55, "650 nm": 55}, "permittivity_at_633_nm": {"ε1": -4.4, "ε2": 19}, "dip_in_reflectance": {"wavelength_nm": 530, "reflectance_percent": 47}, "interband_ε2": {"0.5 eV": 44, "0.75 eV": 42, "1 eV": 35, "1.25 eV": 28, "1.5 eV": 23, "2 eV": 18, "3 eV": 8.6, "5 eV": 5.2}, "plasmonic_quality_−ε1/ε2_at_633_nm": 0.24, "colour_CIELAB": {"L*": 76, "a*": 5, "b*": -1, "C*": 5}, "sunlight_absorbed_by_an_opaque_piece_percent": 43, "daylight_through_a_10_nm_film_percent": 31, "width_of_hyperbolic_range_eV": 0.0, "absorption_of_a_small_sphere_in_water_um2_per_um3": {"400 to 700 nm": 21, "700 to 1350 nm": 5.8}, "mean_interband_ε2_from_800_to_2500_nm": 35}, "structure": {"cell": {"a": 4.424, "c": 10.597}, "sites": [["Ba", "2a", 0, 0, 0], ["Rh", "4d", 0, 0.5, 0.25], ["Ga", "4e", 0, 0, 0.3535]], "relaxed_in": "r²SCAN", "starting_structure": "a calculated one from the Open Quantum Materials Database"}, "ground_state": {"method": "r²SCAN", "program": "dft", "energy_above_hull_meV_per_atom": 37, "magnetic_order": "none"}, "notes_on_the_results": {"notes": ["The free electrons' plasma energy is 2.76 eV (2.7 across c and 2.8 along c). The mean ε₁ first rises through zero at 0.40 eV, but with an ε₂ of 55 that is too damped to count as a plasmon. The lowest zero that is sharp, or has little loss, is the plasmon at 11.76 eV.", "Up to 8 eV, the mean ε₂ of the transitions between bands has a local peak of 7.1 at 4.5 eV. It is already over 1 at 0.3 eV, the lowest energy that is looked at, so no onset is given. A clear window, in which it stays under 1 just above the plasmon, is looked for only where the plasmon lies under 5 eV.", "At 633 nm, by axis, ε is −5.9 + 25i across c and −1.4 + 5.9i along c. Depending on the polarisation, it reflects 62% across c and 40% along c, a contrast of 22 points.", "Between 0.5 and 5 eV, a small sphere of it in water absorbs with its most prominent peak at 4.72 eV, where its cross-section for each volume is 70 μm² per μm³ and ε is −0.52 + 3.3i for the polarisation that absorbs most. The sphere's plasmon needs ε₁ near −3.5 and a small ε₂.", "From 2.08 eV to 4.65 eV, ε₁ is negative for one polarisation and positive for another, and that is the widest of several such stretches. But to count as hyperbolic it has to be larger in size than ε₂ in both, and no such range is 0.05 eV wide. Within that stretch it comes nearest at 3.77 eV, where ε is −2.7 + 5.7i across c and 2.8 + 5.8i along c.", "The remaining notes are on the crystal's structure and ground state.", "The crystal lies 37 meV per atom above another structure of this formula, one built by analogy with a form of SrRh₂Ga₂, in space group Fddd."]}, "run_times": {"this_property": ["r²SCAN single point with independent-particle optics (5 atoms, 576 k-points, 83 bands, k·p interpolation between the k-points): 69 s on 4 vCPUs (Intel Xeon)."]}}